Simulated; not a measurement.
{"formula": "Ca2TaIr4Si3", "space_group": "P-4m2", "property": "relaxed structure and formation energy", "method": {"name": "r²SCAN", "program": "dft", "known_error": "On alloys and other crystals with few anions or none in our tests, it missed measured formation enthalpies by 0.05 eV per atom and volumes by 1.5% on average. Its competing phases and elements may have used any of our builds. Put on one zero, their energies agreed within 0.13 meV per atom in nine of ten, but about one magnetic run in fifty ended in another state."}, "notes": ["A learned potential took the relaxation's first steps, and DFT finished it. No distortion of lower symmetry was looked for, except any that an order of spins or orbitals brings, so the crystal may be unstable against one.", "The values with spin–orbit coupling rest on a further run, with no atom moved. All the others leave it out.", "The hull is built from a list of measured and predicted phases of these elements, in the same method. Most of those were relaxed by a learned potential and then loosely by DFT, which in a few left the potential's cell as it was.", "In our tests the cohesive energies of 22 transition metals missed by 0.4 eV per atom on average, and a compound carries its elements' errors in proportion.", "The states at the Fermi level are averaged over about 0.1 eV.", "A label such as Ir1 counts that element's sites, in the structure's order.", "Our list of phases has no other structure of this formula, so none was compared."], "values": {"formation_energy_eV_per_atom": -0.902, "energy_above_hull_meV_per_atom": 17, "cohesive_energy_eV_per_atom": 6.36, "band_gap_eV": 0.0, "states_at_fermi_level_per_eV_per_atom": 0.61, "unenhanced_sommerfeld_coefficient_mJ_per_K2_per_mol_of_atoms": 1.43, "density_g_per_cm3": 10.57, "volume_Å3_per_atom": 17.5, "magnetic_order": "none", "formation_energy_with_spin_orbit_eV_per_atom": -0.893, "band_gap_with_spin_orbit_eV": 0.0, "states_at_fermi_level_with_spin_orbit_per_eV_per_atom": 0.52, "dimensions_of_bonding": 3, "is_polar": false, "nearest_neighbours_Å": {"Ir–Si": 2.41, "Ta–Ir": 2.52, "Ca–Si": 3.14}, "neighbours": {"Ca": "6 Si (4 at 3.14 and 2 at 3.42 Å), 8 Ir (4 at 3.16 and 4 at 3.21 Å) and 2 Ta at 3.42 Å [1 more Si at 3.73 Å]", "Ta": "4 Ir at 2.52 Å, 4 Si at 2.90 Å and 4 Ca at 3.42 Å [distorted cuboctahedron]", "Ir1 and Ir2": "4 Si at 2.41 Å, 4 Ir at 2.90 Å and 4 Ca at 3.21 Å", "Ir3": "3 Si (1 at 2.47 and 2 at 2.52 Å), 2 Ta at 2.52 Å and 4 Ca at 3.16 Å", "Si1": "4 Ir at 2.52 Å, 4 Ta at 2.90 Å and 4 Ca at 3.42 Å [distorted cuboctahedron]", "Si2": "5 Ir (4 at 2.41 and 1 at 2.47 Å) and 4 Ca at 3.14 Å [1 more Ca at 3.73 Å]"}, "shortest_distances_of_other_pairs_Å": {"Si–Si": 3.85}, "lowest_mixture_of_other_formulas": [{"formula": "Ca3Ir4Si4", "space_group": "I-43m", "share_of_atoms": 0.55, "formation_energy_eV_per_atom": -0.969, "structure_is_from": "the Materials Project"}, {"formula": "CaIr2Si2", "space_group": "I4/mmm", "share_of_atoms": 0.25, "formation_energy_eV_per_atom": -1.022, "structure_is_by_analogy": true}, {"formula": "TaIr", "space_group": "Cmcm", "share_of_atoms": 0.2, "formation_energy_eV_per_atom": -0.652, "structure_is_by_analogy": true}], "energy_above_that_mixture_meV_per_atom": 17}, "structure": {"cell": {"a": 4.1, "c": 10.411}, "sites": [["Ca", "2g", 0, 0.5, 0.263], ["Ta", "1a", 0, 0, 0], ["Ir", "1c", 0.5, 0.5, 0.5], ["Ir", "1d", 0, 0, 0.5], ["Ir", "2g", 0, 0.5, 0.8585], ["Si", "1b", 0.5, 0.5, 0], ["Si", "2g", 0, 0.5, 0.6216]], "relaxed_in": "r²SCAN", "before_relaxation": {"source": "a calculated one from the Alexandria database", "space_group": "P-4m2", "cell": {"a": 4.122, "c": 10.485}, "sites": [["Ca", "2g", 0, 0.5, 0.2626], ["Ta", "1a", 0, 0, 0], ["Ir", "1c", 0.5, 0.5, 0.5], ["Ir", "1d", 0, 0, 0.5], ["Ir", "2g", 0, 0.5, 0.8575], ["Si", "1b", 0.5, 0.5, 0], ["Si", "2g", 0, 0.5, 0.6224]]}}, "notes_on_the_results": {"notes": ["The formation energy is relative to fcc Ca, bcc Ta, fcc Ir and diamond Si.", "The TaIr in the mixture lies 11 meV per atom below a measured form, which is in space group Pmma (COD 1523600).", "The relaxed crystal is itself among the listed phases, one from Alexandria.", "No lower state came from starting with parallel or opposed spins."]}, "run_times": {"relaxation_and_ground_state": ["The learned potential PET-MAD, first guess at the structure, which DFT may not use (10 atoms): 14 s on 4 vCPUs (AMD EPYC).", "r²SCAN single point, 10 runs: from 11 s (10 atoms, 196 k-points, light settings) to 49 s (20 atoms, 98 k-points, spin-polarised, light settings) on 4 vCPUs (AMD EPYC), summing to 4.0 min.", "r²SCAN single point, 2 runs (20 atoms, 108 k-points, spin-polarised, light settings): 21 to 25 s each on 16 vCPUs (AMD EPYC).", "r²SCAN relaxation (10 atoms, 256 k-points, 5 steps): 12 s on 16 vCPUs (AMD EPYC).", "r²SCAN single point with band energies (10 atoms, 256 k-points, bands at 126 k-points): 13 s on 16 vCPUs (AMD EPYC).", "r²SCAN single point with density of states (10 atoms, 147 k-points, 1,176-point k-mesh for the density of states): 20 s on 4 vCPUs (AMD EPYC).", "r²SCAN+SOC single point with density of states (10 atoms, 147 k-points, 1,176-point k-mesh for the density of states): 32 s on 16 vCPUs (AMD EPYC).", "Together these used 46 vCPU-minutes."]}}